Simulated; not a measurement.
{"series": "Guests making the same hops into vacancies of amorphous Ru₅₀Ta₅₀, in which only the guest changes", "guest": "In", "host": "amorphous Ru₅₀Ta₅₀", "what": "One In atom on a site of Ru or Ta, hopping into a vacancy of that site's element beside it. A real glass needn't diffuse by vacancies, which can close up, above all when it's warm.", "method": "Plane-wave PAW DFT in our DFT code, in neutral cells at the host's own lattice, with a Gaussian smearing of 0.1 eV and no vibrational terms. r²SCAN relaxed the atoms to about 0.025 eV/Å, and ran climbing-image elastic bands to 0.06, at the one k-point (¼, ¼, ¼) and without the program's default test that a top has only one unstable direction. Its energies are single points with a search for lower electronic states, on a shifted 2×2×2 mesh, with a smooth cutoff centred on 510 eV, and are extrapolated to no smearing. PBEsol and RPBE have the same structures, scaled to the host's volume in that functional, with no relaxation or search of their own, so a very low barrier can come out negative. They start from r²SCAN's state, or for a foreign guest from V to Ni afresh, with a moment on it.", "search": "The learned potential PET-MAD-S 1.6 tried 24 random vacancies, each with up to three of its nearest like atoms. 15 stayed open at both ends of a hop with a barrier, and each took its easiest such hop. r²SCAN ran 12 of them for the host's own atom, and these are among those that it confirmed. So they aren't a fair sample of all its sites, and probably favour that atom over a guest. A guest starts from that atom's band. The potential also relaxed three bowed paths for it, and r²SCAN ran the lowest that went another way, if that was about as low. Other neighbours' hops, and the vacancy's way back round the guest, weren't tried.", "definitions": "The substitution energy is that of exchanging a host atom for the guest, with both elements as reservoirs. It and the binding count from any lower state to which the host relaxed once its atom was put back (host_settled_by_eV). A vacancy's formation energy is against its own element too. The binding is positive where the guest makes the vacancy cheaper to form. The barrier is the path's top over its start. The activation over the host's own atom is the guest's barrier, less that atom's on the same hop and less the binding. An element's reference is its crystal, relaxed in each functional: body-centred tetragonal In; hexagonal close-packed Ru; body-centred cubic Ta. A rate is (kT/h) exp(−barrier/kT), with that prefactor assumed, for a guest that is already at the start. It ignores the hop back, and so is no rate of diffusion. Neighbours lie within 0.45 Å of the sum of the two covalent radii. Charges and volumes are Bader's, and are null where the program warned of unstable basins at or beside the guest, and for Be, whose charges proved erratic. Moments are Hirshfeld's, and in a host that is otherwise no magnet a small one on the cell alone may be an artefact. atoms_near lists those within 3.6 Å of the guest, by their x, y and z from it in Å. band is at the one k-point, and gives each image's distance of the guest from its start in Å, and its energy in eV. Of the other bands, an unfinished one was usually stopped as too high, so its top is no saddle, and one to no well ends under 0.05 eV below its top. band's_warnings are the program's own codes. estimated_change_at_a_relaxed_volume_eV comes from the pressures and the bulk modulus, and isn't included in any value.", "lab_check": "This missed its check. In 14 cases in glasses of metals alone, changes between guests in the main method's mean activation over the host's own atom were set against those in measured activation energies of diffusion (Hahn et al., 1987; Dörner and Mehrer, 1991; Sharma et al., 1994; Faupel et al., 2003). They were off by a mean of 0.28 eV, or 99% of their measured size, and 3 of the 6 over 0.3 eV had the right sign. No barrier, binding, substitution energy or vacancy's energy was checked by itself.", "known_errors": "Sites differ, and one guest's barriers in one host scatter by a median 60% of their mean. A missed path leaves a barrier too high. Twice as many bowed paths from another seed moved 48 barriers by a mean of 0.000 eV (0.0% of their mean size). Going from the one k-point to the mesh moved 1309 barriers of voids and vacancies by a mean of 0.05 eV (5% of their mean size), and a 3×3×3 mesh then moved 16 voids' barriers by a mean of 0.02 eV (1% of their mean size). VASP's r²SCAN, on the same structures, differed from 23 barriers by a mean of 0.005 eV (0.5% of their mean size). The test of a top's order left 13 voids' barriers unchanged, 12 of them in metallic glasses. Three more, in trial cells of nitrides, gave no comparison, as the repeat found a lower start. No larger cell was tried.", "the_host": {"cells": "3 periodic cells with no surface, chosen from four or five for a low energy and no strong Bragg peak, though so small a cell can be partly ordered or demixed. Learned potentials quenched them from the melt (NEP89, under 1 GPa, at about 9 K/ps; PET-MAD-S 1.6 at about 60 and 70 K/ps). The learned PET-MAD-S 1.6 annealed each briefly and kept whichever of 550 or more local disturbances, swaps of unlike atoms among them, lowered it, and r²SCAN relaxed it to about zero stress. Such a glass can still settle further, and a deposited film can be more porous, less pure or crystalline.", "atoms_in_a_cell": {"Ru": 50, "Ta": 50}, "in_r²SCAN_without_spin": {"density_g_cm3": 14.5, "one_cell's_rough_bulk_modulus_GPa": 250, "states_at_the_Fermi_level_per_eV_and_atom": 0.72, "mean_Bader_charges_e": {"Ru": -1.0, "Ta": 1.0}}}, "over_the_hops": {"on_Ru_sites": {"substitution_energy_eV": {"count": 2, "mean": {"r²SCAN": 0.94, "PBEsol": 0.99, "RPBE": 1.15}, "r²SCAN's_range": [0.75, 1.14], "r²SCAN's_standard_error": 0.2, "methods'_agreement_beyond_0.05_eV": {"on_each_member's_sign": {"agree": 2, "disagree": 0}, "on_each_pair's_order": {"agree": 1, "disagree": 0}}}, "binding_to_the_vacancy_eV": {"count": 1, "mean": {"r²SCAN": 0.26, "PBEsol": 0.3, "RPBE": 0.27}, "methods'_agreement_beyond_0.05_eV": {"on_each_member's_sign": {"agree": 1, "disagree": 0}}}, "barrier_eV": {"count": 1, "mean": {"r²SCAN": 0.64, "PBEsol": 0.56, "RPBE": 0.53}, "methods'_agreement_beyond_0.05_eV": {"on_each_member's_sign": {"agree": 1, "disagree": 0}}}, "activation_over_the_host's_own_atom_eV": {"count": 1, "mean": {"r²SCAN": -0.82, "PBEsol": -0.81, "RPBE": -0.77}, "methods'_agreement_beyond_0.05_eV": {"on_each_member's_sign": {"agree": 1, "disagree": 0}}}}, "on_Ta_sites": {"substitution_energy_eV": {"count": 2, "mean": {"r²SCAN": 0.72, "PBEsol": 0.79, "RPBE": 0.9}, "r²SCAN's_range": [0.53, 0.9], "r²SCAN's_standard_error": 0.18, "methods'_agreement_beyond_0.05_eV": {"on_each_member's_sign": {"agree": 2, "disagree": 0}, "on_each_pair's_order": {"agree": 1, "disagree": 0}}}, "binding_to_the_vacancy_eV": {"count": 2, "mean": {"r²SCAN": 0.2, "PBEsol": 0.19, "RPBE": 0.21}, "r²SCAN's_range": [0.18, 0.22], "r²SCAN's_standard_error": 0.02, "methods'_agreement_beyond_0.05_eV": {"on_each_member's_sign": {"agree": 2, "disagree": 0}, "on_each_pair's_order": {"agree": 0, "disagree": 0, "too_close_to_tell": 1}}}, "barrier_eV": {"count": 2, "mean": {"r²SCAN": 0.34, "PBEsol": 0.25, "RPBE": 0.3}, "r²SCAN's_range": [0.21, 0.47], "r²SCAN's_standard_error": 0.13, "methods'_agreement_beyond_0.05_eV": {"on_each_member's_sign": {"agree": 2, "disagree": 0}, "on_each_pair's_order": {"agree": 1, "disagree": 0}}}, "activation_over_the_host's_own_atom_eV": {"count": 2, "mean": {"r²SCAN": -0.69, "PBEsol": -0.69, "RPBE": -0.69}, "r²SCAN's_range": [-0.93, -0.46], "r²SCAN's_standard_error": 0.24, "methods'_agreement_beyond_0.05_eV": {"on_each_member's_sign": {"agree": 2, "disagree": 0}, "on_each_pair's_order": {"agree": 1, "disagree": 0}}}}}, "hops": [{"hop": 1, "cell": 1, "between_sites_of": "Ru", "no_barrier": "From both sites the guest relaxed to within 1 Å of one place, so it makes no hop between them.", "no_binding": "The guest's places with and without the vacancy are 2.6 Å apart, so the difference between two sites would count as binding.", "doubts": ["At the start, the guest lies over 1 Å from its place in the hop of the host's own atom."], "substitution_energy_eV": {"r²SCAN": 1.14, "PBEsol": 1.21, "RPBE": 1.36}, "barrier_of_the_host's_own_atom_eV": {"r²SCAN": 0.21, "PBEsol": 0.24, "RPBE": 0.19}, "vacancy's_formation_energy_with_no_guest_eV": {"r²SCAN": 2.15, "PBEsol": 2.3, "RPBE": 2.03}, "in_r²SCAN": {"with_no_vacancy": {"distance_from_the_site_Å": 0.0, "neighbours": {"Ru": {"count": 6, "shortest_Å": 2.64, "mean_Å": 2.79}, "Ta": {"count": 6, "shortest_Å": 2.74, "mean_Å": 2.89}}, "charge_e": -0.02, "volume_Å³": 15.8, "moment_μB": 0.0}, "at_the_start": {"neighbours": {"Ru": {"count": 5, "shortest_Å": 2.7, "mean_Å": 2.86}, "Ta": {"count": 6, "shortest_Å": 2.77, "mean_Å": 2.99}}, "charge_e": -0.16, "volume_Å³": 18.4, "moment_μB": 0.0, "atoms_near": "Ru -0.23 2.25 1.46; Ru -0.14 -2.71 0.19; Ta -1.33 -1.06 -2.18; Ta 1.03 0.67 -2.49; Ru 1.74 2.10 -0.52; Ta -1.04 -0.67 2.49; Ta 1.92 0.71 2.01; Ru -2.36 1.66 -0.94; Ru -2.88 -1.00 -0.18; Ta 1.69 -2.26 -1.68; Ru -2.88 1.02 1.56; Ta 3.41 0.15 -0.64"}}}, {"hop": 2, "cell": 1, "between_sites_of": "Ta", "barrier_eV": {"r²SCAN": 0.21, "PBEsol": 0.14, "RPBE": 0.2}, "end_over_start_eV": {"r²SCAN": -0.59, "PBEsol": -0.58, "RPBE": -0.54}, "substitution_energy_eV": {"r²SCAN": 0.53, "PBEsol": 0.64, "RPBE": 0.74}, "binding_to_the_vacancy_eV": {"r²SCAN": 0.18, "PBEsol": 0.19, "RPBE": 0.2}, "activation_over_the_host's_own_atom_eV": {"r²SCAN": -0.46, "PBEsol": -0.52, "RPBE": -0.48}, "barrier_of_the_host's_own_atom_eV": {"r²SCAN": 0.49, "PBEsol": 0.47, "RPBE": 0.48}, "vacancy's_formation_energy_with_no_guest_eV": {"r²SCAN": 2.5, "PBEsol": 2.61, "RPBE": 2.3}, "log10_of_the_hop's_rate_per_s": {"100 °C": {"r²SCAN": 10.0, "PBEsol": 11.0, "RPBE": 10.2, "spread": 1.0}, "400 °C": {"r²SCAN": 11.5, "PBEsol": 12.1, "RPBE": 11.6, "spread": 0.6}}, "in_r²SCAN": {"with_no_vacancy": {"distance_from_the_site_Å": 0.2, "neighbours": {"Ru": {"count": 6, "shortest_Å": 2.73, "mean_Å": 2.88}, "Ta": {"count": 7, "shortest_Å": 2.74, "mean_Å": 3.07}}, "charge_e": 0.05, "volume_Å³": 17.0, "moment_μB": 0.0}, "at_the_start": {"neighbours": {"Ru": {"count": 6, "shortest_Å": 2.74, "mean_Å": 2.88}, "Ta": {"count": 6, "shortest_Å": 2.75, "mean_Å": 3.03}}, "charge_e": 0.08, "volume_Å³": 17.5, "moment_μB": 0.0, "atoms_near": "Ru 1.31 -2.40 -0.17; Ta 1.67 -0.47 -2.12; Ta -1.43 0.85 2.22; Ru -1.93 2.01 -0.32; Ru -2.80 -0.54 0.08; Ru 2.20 1.89 0.21; Ru 0.18 -1.26 2.62; Ru -1.12 -2.13 -1.88; Ta -1.22 -2.65 0.89; Ta 0.22 2.29 -2.05; Ta -1.78 0.18 -2.68; Ta 0.18 3.27 0.58; Ru 3.32 -0.33 -0.16"}, "at_the_top": {"neighbours": {"Ru": {"count": 5, "shortest_Å": 2.61, "mean_Å": 2.7}, "Ta": {"count": 5, "shortest_Å": 2.87, "mean_Å": 3.22}}, "charge_e": 0.3, "volume_Å³": 18.1, "moment_μB": 0.0, "atoms_near": "Ru -0.77 -1.69 1.83; Ru 2.34 -0.25 -1.26; Ru 1.26 2.21 -0.88; Ru 0.27 -2.51 -1.12; Ru 0.02 2.01 1.90; Ta -2.54 0.78 1.09; Ta 0.31 -0.52 -2.95; Ta -0.94 3.18 -0.22; Ta -2.19 -2.63 -0.09; Ta 2.45 -2.40 0.42"}, "moving_most_across_the_top": "the guest", "at_the_end": {"neighbours": {"Ru": {"count": 8, "shortest_Å": 2.63, "mean_Å": 2.93}, "Ta": {"count": 4, "shortest_Å": 2.98, "mean_Å": 3.09}}, "charge_e": 0.31, "volume_Å³": 17.4, "moment_μB": 0.0}, "jump_Å": 2.87, "neighbours_left_behind": 8, "other_atoms_that_moved_over_1_Å": [], "band": [[0.0, 0.0], [0.1, 0.05], [0.5, 0.06], [0.8, 0.15], [1.4, 0.24], [1.6, 0.21], [2.2, -0.12], [2.6, -0.39], [2.9, -0.55]], "moved_with_spin": false, "rise_in_the_cell's_pressure_from_start_to_top_GPa": -0.19, "estimated_change_at_a_relaxed_volume_eV": {"barrier": -0.01}}}, {"hop": 3, "cell": 2, "between_sites_of": "Ru", "barrier_eV": {"r²SCAN": 0.64, "PBEsol": 0.56, "RPBE": 0.53}, "substitution_energy_eV": {"r²SCAN": 0.75, "PBEsol": 0.77, "RPBE": 0.95}, "binding_to_the_vacancy_eV": {"r²SCAN": 0.26, "PBEsol": 0.3, "RPBE": 0.27}, "activation_over_the_host's_own_atom_eV": {"r²SCAN": -0.82, "PBEsol": -0.81, "RPBE": -0.77}, "barrier_of_the_host's_own_atom_eV": {"r²SCAN": 1.19, "PBEsol": 1.08, "RPBE": 1.04}, "vacancy's_formation_energy_with_no_guest_eV": {"r²SCAN": 2.29, "PBEsol": 2.21, "RPBE": 2.06}, "log10_of_the_hop's_rate_per_s": {"100 °C": {"r²SCAN": 4.2, "PBEsol": 5.3, "RPBE": 5.7, "spread": 1.5}, "400 °C": {"r²SCAN": 8.3, "PBEsol": 8.9, "RPBE": 9.2, "spread": 0.9}}, "in_r²SCAN": {"with_no_vacancy": {"distance_from_the_site_Å": 0.1, "neighbours": {"Ru": {"count": 5, "shortest_Å": 2.67, "mean_Å": 2.77}, "Ta": {"count": 7, "shortest_Å": 2.86, "mean_Å": 2.97}}, "charge_e": -0.09, "volume_Å³": 16.8, "moment_μB": 0.0}, "at_the_start": {"neighbours": {"Ru": {"count": 4, "shortest_Å": 2.71, "mean_Å": 2.77}, "Ta": {"count": 7, "shortest_Å": 2.83, "mean_Å": 2.98}}, "charge_e": -0.15, "volume_Å³": 18.5, "moment_μB": 0.0, "atoms_near": "Ru -0.99 -0.93 -2.34; Ru -0.19 0.22 2.73; Ru 1.67 -1.63 1.46; Ta 2.36 1.24 0.95; Ru -2.03 1.50 -1.33; Ta 0.39 -2.73 -0.83; Ta 0.03 2.88 -0.22; Ta -2.77 -0.92 -0.36; Ta 0.73 1.26 -2.66; Ta -2.25 1.71 1.28; Ta -1.04 -2.42 1.76"}, "at_the_top": {"neighbours": {"Ru": {"count": 4, "shortest_Å": 2.64, "mean_Å": 2.87}, "Ta": {"count": 5, "shortest_Å": 2.75, "mean_Å": 2.97}}, "charge_e": 0.05, "volume_Å³": 19.0, "moment_μB": 0.0, "atoms_near": "Ru 0.77 -1.59 1.97; Ru -2.02 -0.66 -1.63; Ta 1.43 1.35 1.92; Ta -0.47 1.60 -2.19; Ta -0.59 -2.76 -0.23; Ru 1.55 2.48 -0.59; Ta -0.96 2.92 0.56; Ru -1.10 0.37 2.97; Ta 2.27 -2.51 -0.32; Ru 0.05 -2.19 -2.68; Ru -3.03 1.71 -0.57"}, "moving_most_across_the_top": "the guest", "jump_Å": 2.62, "neighbours_left_behind": 6, "other_atoms_that_moved_over_1_Å": [], "band": [[0.0, 0.0], [0.1, 0.05], [0.2, 0.12], [0.6, 0.38], [1.3, 0.62], [2.0, 0.31], [2.4, 0.1], [2.5, 0.16], [2.6, 0.32], [2.6, 0.35], [2.6, 0.32]], "band's_warnings": ["neb_end_point"], "moved_with_spin": false, "rise_in_the_cell's_pressure_from_start_to_top_GPa": 0.01, "estimated_change_at_a_relaxed_volume_eV": {"barrier": 0.0}}}, {"hop": 4, "cell": 3, "between_sites_of": "Ta", "barrier_eV": {"r²SCAN": 0.47, "PBEsol": 0.35, "RPBE": 0.4}, "end_over_start_eV": {"r²SCAN": -0.48, "PBEsol": -0.61, "RPBE": -0.43}, "substitution_energy_eV": {"r²SCAN": 0.9, "PBEsol": 0.93, "RPBE": 1.05}, "binding_to_the_vacancy_eV": {"r²SCAN": 0.22, "PBEsol": 0.19, "RPBE": 0.22}, "activation_over_the_host's_own_atom_eV": {"r²SCAN": -0.93, "PBEsol": -0.86, "RPBE": -0.9}, "barrier_of_the_host's_own_atom_eV": {"r²SCAN": 1.18, "PBEsol": 1.02, "RPBE": 1.07}, "vacancy's_formation_energy_with_no_guest_eV": {"r²SCAN": 3.33, "PBEsol": 3.53, "RPBE": 3.11}, "log10_of_the_hop's_rate_per_s": {"100 °C": {"r²SCAN": 6.6, "PBEsol": 8.1, "RPBE": 7.5, "spread": 1.5}, "400 °C": {"r²SCAN": 9.6, "PBEsol": 10.5, "RPBE": 10.2, "spread": 0.9}}, "in_r²SCAN": {"with_no_vacancy": {"distance_from_the_site_Å": 0.1, "neighbours": {"Ru": {"count": 9, "shortest_Å": 2.73, "mean_Å": 2.92}, "Ta": {"count": 6, "shortest_Å": 2.86, "mean_Å": 3.2}}, "charge_e": 0.35, "volume_Å³": 16.1, "moment_μB": 0.0}, "at_the_start": {"neighbours": {"Ru": {"count": 9, "shortest_Å": 2.74, "mean_Å": 2.93}, "Ta": {"count": 5, "shortest_Å": 2.84, "mean_Å": 3.21}}, "charge_e": 0.33, "volume_Å³": 16.9, "moment_μB": 0.0, "atoms_near": "Ru -2.59 0.15 0.86; Ru 1.19 0.46 -2.45; Ru -2.01 -0.79 -1.74; Ru -1.29 2.51 0.00; Ta 1.65 -0.13 2.31; Ru 1.07 -2.46 1.00; Ru 0.92 -2.13 -1.83; Ru -0.88 1.37 2.57; Ta 2.90 -1.07 -0.49; Ru 2.82 1.42 -0.07; Ta 1.00 2.67 1.63; Ta -1.32 1.61 -2.54; Ru -1.27 -1.55 2.61; Ta 1.20 2.96 -1.45"}, "at_the_top": {"neighbours": {"Ru": {"count": 6, "shortest_Å": 2.57, "mean_Å": 2.73}, "Ta": {"count": 4, "shortest_Å": 3.22, "mean_Å": 3.4}}, "charge_e": 0.43, "volume_Å³": 18.1, "moment_μB": 0.0, "atoms_near": "Ru 2.05 -1.29 0.86; Ru -1.96 1.51 0.80; Ru -1.37 0.84 -2.06; Ru -0.68 -0.25 2.62; Ru 1.67 -0.85 -1.99; Ru 1.53 1.86 -1.98; Ta 2.22 1.18 2.02; Ta -0.37 -1.91 -2.81; Ta 1.18 -3.13 -0.75; Ru -0.37 3.40 -0.30; Ta -3.47 0.04 -0.73"}, "moving_most_across_the_top": "the guest", "at_the_end": {"neighbours": {"Ru": {"count": 8, "shortest_Å": 2.7, "mean_Å": 2.9}, "Ta": {"count": 5, "shortest_Å": 2.98, "mean_Å": 3.18}}, "charge_e": 0.38, "volume_Å³": 16.7, "moment_μB": 0.0}, "jump_Å": 3.08, "neighbours_left_behind": 9, "other_atoms_that_moved_over_1_Å": [], "band": [[0.0, 0.0], [0.1, 0.04], [0.5, 0.2], [0.9, 0.36], [1.6, 0.55], [2.2, 0.26], [2.8, -0.17], [3.1, -0.35]], "moved_with_spin": false, "rise_in_the_cell's_pressure_from_start_to_top_GPa": -0.32, "estimated_change_at_a_relaxed_volume_eV": {"barrier": 0.0}}}], "run_times": ["r²SCAN relaxations and elastic bands in our DFT code, for a hop into a vacancy, 4 runs (99 atoms): 35 to 49 s each on one H200.", "searches for lower electronic states, and single points in r²SCAN, PBEsol and RPBE, in our DFT code, 7 runs (99 to 100 atoms): 46 to 170 s each on one H200.", "a search for paths on the learned potential PET-MAD-S 1.6, 4 runs (99 atoms): 329 to 549 s each on 4 vCPUs (Intel Xeon).", "r²SCAN relaxations and elastic bands in our DFT code, for a hop into a vacancy, 4 runs (99 atoms): 574 to 2,299 s each on 16 vCPUs (AMD EPYC 9755, Intel Xeon 6975P-C, Intel Xeon Platinum 8488C).", "searches for lower electronic states, and single points in r²SCAN, PBEsol and RPBE, in our DFT code, 8 runs (99 to 100 atoms): 1,838 to 15,232 s each on 16 vCPUs (AMD EPYC 9755, Intel Xeon, Intel Xeon 6975P-C, Intel Xeon Platinum 8488C).", "r²SCAN relaxations in our DFT code, of a guest on the host's site, 4 runs (100 atoms): 323 to 506 s each on 8 vCPUs (AMD EPYC, Intel Xeon).", "r²SCAN relaxation of an element's crystal in our DFT code, 3 runs (1 to 2 atoms): 11 to 19 s each on 8 vCPUs (AMD EPYC).", "PBEsol relaxation of an element's crystal in our DFT code, 3 runs (1 to 2 atoms): 8 to 16 s each on 8 vCPUs (AMD EPYC).", "RPBE relaxation of an element's crystal in our DFT code, 3 runs (1 to 2 atoms): 8 to 20 s each on 8 vCPUs (AMD EPYC)."]}